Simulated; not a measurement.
{"formula": "C18H10S2", "space_group": "P2_1/c", "property": "orbital make-up of the electronic states", "method": {"name": "r²SCAN+rVV10, with Löwdin's projections of the states", "program": "our DFT code", "known_error": "In our tests on 61 crystals, our DFT code and VASP agreed within 0.05 eV on a centre and 1 point on a share nine times in ten, but another choice of orbitals often changes a share by 10 to 60% of itself, and typically moves a centre by 0.1 eV, or by 0.3 for an early metal's d and 0.7 for a metal's p."}, "notes": ["Our DFT code projects the states on free atoms' orbitals, made orthogonal by Löwdin's method, and our own script averages over energy, so counts and shares are approximate.", "A shell's centre is the mean energy of the middle 80% of its filled states, over all its element's atoms, and its marks are the means around their 10% and 90% points. Its count includes its share of the bonds, so a formally empty shell has one too.", "Energies are from the valence-band top, and states are counted down to −12 eV, or −17 for C 2p and S 3p. A shell may have gaps between its marks, so its centre is a mean and needn't be a level. Weight in a distant band can pull a mark far out, and the centre too.", "The shares of the highest filled and the lowest empty state are means over any states that are degenerate with them. Those within 0.3 eV can differ, since a flatter band nearby can outweigh that state.", "The rest of the states lies in shells that aren't named, such as most elements' outer s, or in no orbital, as between the atoms.", "The remaining notes are on the crystal's structure and ground state.", "In a crystal of molecules, the gap in r²SCAN+rVV10 was typically 35 to 45% narrower than by G₀W₀ in our tests."], "structure": {"cell": {"a": 10.686, "b": 3.864, "c": 15.07, "beta": 104.31}, "sites": [["C", "4e", 0.0481, 0.1557, 0.0873], ["C", "4e", 0.0783, 0.5322, 0.4386], ["C", "4e", 0.1246, 0.1223, 0.0259], ["C", "4e", 0.1677, 0.6743, 0.3], ["C", "4e", 0.1756, 0.5395, 0.3872], ["C", "4e", 0.274, 0.6564, 0.2629], ["C", "4e", 0.2927, 0.1106, 0.9362], ["C", "4e", 0.3888, 0.5036, 0.3121], ["C", "4e", 0.3993, 0.1309, 0.899], ["H", "4e", 0.0851, 0.2232, 0.6535], ["H", "4e", 0.0789, 0.705, 0.7618], ["H", "4e", 0.2686, 0.7359, 0.6955], ["H", "4e", 0.4715, 0.0086, 0.7826], ["H", "4e", 0.4887, 0.2491, 0.9366], ["S", "4e", 0.2851, 0.2437, 0.5443]], "relaxed_in": "r²SCAN+rVV10", "starting_structure": "a measured one from the Crystallography Open Database"}, "values": {"filled_shells": {"C 2p": {"electrons_per_atom": 3.1, "centre_eV": null, "lower_mark_eV": null, "upper_mark_eV": -1.5}, "H 1s": {"electrons_per_atom": 0.7, "centre_eV": -6.3, "lower_mark_eV": -10.2, "upper_mark_eV": -3.5}, "S 3p": {"electrons_per_atom": 4.0, "centre_eV": -3.76, "lower_mark_eV": -8.2, "upper_mark_eV": -0.4}}, "shares_within_0.3_eV_of_the_valence_band_top_percent": {"C 2p": 63, "S 3p": 36, "the rest": 1}, "shares_within_0.3_eV_of_the_conduction_band_bottom_percent": {"C 2p": 93, "S 3p": 1, "H 1s": 1, "the rest": 5}, "shares_of_the_highest_filled_state_percent": {"C 2p": 89, "S 3p": 10, "the rest": 1}, "shares_of_the_lowest_empty_state_percent": {"C 2p": 93, "H 1s": 1, "S 3p": 1, "the rest": 5}}, "ground_state": {"method": "r²SCAN+rVV10", "program": "our DFT code", "energy_above_hull_meV_per_atom": 143, "magnetic_order": "none"}, "notes_on_the_results": {"notes": ["Part of C 2p lies far down, among the s bands, which pull its lower mark down to −12.2 eV, and can pull its centre too, which comes out at −5.75 eV, so neither is given as a value."]}, "run_times": {"this_property": ["Our DFT code, r²SCAN+rVV10 single point with density of states (60 atoms, 63 k-points, 336-point k-mesh for the density of states): 2.5 min on 16 vCPUs (Intel Xeon)."]}}